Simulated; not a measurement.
{"formula": "TaIrSe4", "space_group": "Cm", "property": "piezoelectric response", "method": {"name": "r²SCAN+rVV10, from the Berry phases and stresses of strained cells, the Born charges and the vibrations at Γ, at 0 K, with the response to a field in r²SCAN", "program": "dft", "known_error": "In our tests of r²SCAN on three crystals like wurtzite, d₃₃ was 2 to 20% from the measured one, and a soft crystal's coefficients, or those whose electrons' and atoms' parts largely cancel, can be much further off."}, "notes": ["The coefficients are the independent ones of one domain, in Voigt's notation, with x along a and y in the plane of a and b. e is for a held strain, and d for a free crystal. Both change sign in the inverted crystal.", "The values leave out spin–orbit coupling.", "The remaining notes are on the crystal's structure and ground state.", "With spin–orbit coupling a gap in r²SCAN+rVV10 is usually too narrow, so it needn't be nearer the real one than the gap without."], "caution": "The crystal's structure or ground state is in some doubt; see the notes after the results.", "structure": {"cell": {"a": 12.976, "b": 3.595, "c": 5.847, "beta": 104.41}, "sites": [["Ir", "2a", 0, 0, 0], ["Ta", "2a", 0.4908, 0, 0.598], ["Se", "2a", 0.1027, 0, 0.4283], ["Se", "2a", 0.394, 0, 0.1318], ["Se", "2a", 0.6336, 0, 0.9621], ["Se", "2a", 0.8543, 0, 0.6221]], "relaxed_in": "r²SCAN+rVV10", "starting_structure": "a calculated one from the Alexandria database"}, "values": {"largest_longitudinal_e_C_per_m2": 0.3, "largest_longitudinal_d_pC_per_N": null, "largest_shear_d_pC_per_N": null, "size_of_hydrostatic_d_pC_per_N": null, "largest_longitudinal_g_mV_m_per_N": null, "largest_thickness_coupling_k2_percent": 0.5, "largest_shear_thickness_coupling_k2_percent": 1.3, "largest_clamped_film_e31f_C_per_m2": 0.5, "largest_harvesting_figure_GPa": 1.1, "e_C_per_m2": {"e11": -0.03, "e12": -0.01, "e13": 0.14, "e15": -0.03, "e24": 0.36, "e26": -0.18, "e31": 0.04, "e32": 0.01, "e33": -0.23, "e35": 0.11}, "d_pC_per_N": null, "elastic_constants_GPa": {"C11": 39.4, "C12": 18.6, "C13": 21.8, "C22": 162, "C23": 40.2, "C33": 148, "C44": 47.8, "C55": 10.6, "C66": 20.6, "C15": 3.5, "C25": -5.4, "C35": -33.9, "C46": -10.4}}, "ground_state": {"method": "r²SCAN+rVV10", "program": "dft", "energy_above_hull_meV_per_atom": 10, "magnetic_order": "none"}, "notes_on_the_results": {"notes": ["The longitudinal e is largest in size along (x, y, z) = (−0.36, 0.00, 0.93), at −0.30 C/m². Of that, −0.10 comes from the electrons with the atoms held, and −0.20 from the atoms' shifts, to which the vibration at 205 cm⁻¹ (78% Se and 17% Ta, by kinetic energy) gives −0.25.", "A plate's most nearly longitudinal thickness vibration has a coupling k² of up to 0.5%, with the plate's normal along (x, y, z) = (−0.66, 0.00, 0.75). Along it, the static permittivity with the cell held is 13.7, and the stiffness against stretching is 111 GPa. A shear thickness vibration's k² is up to 1.3%, with the normal along (x, y, z) = (−0.17, 0.00, 0.99). Its motion is along (x, y, z) = (0.97, 0.00, 0.24), with an e of 0.04 C/m² in size and a stiffness at zero field of 0.8 GPa. The static permittivity along that normal is 15.0.", "In a film that its substrate holds in the plane, the transverse coefficient e₃₁,f, which is the charge on its faces for a stretch in the plane, is up to 0.50 C/m² in size, with the film's normal along (x, y, z) = (−0.28, 0.84, 0.47). With that normal, e₃₁,f is −0.50 C/m² for a stretch along (x, y, z) = (−0.24, −0.54, 0.81), against 0.00 for one across that. Of the −0.50, −0.18 comes from the electrons with the atoms held, and −0.32 from the atoms' shifts, to which the vibration at 166 cm⁻¹ (86% Se and 12% Ta, by kinetic energy) gives −0.39. The harvesting figure e₃₁,f²/ε is up to 1.1 GPa, with the normal along (x, y, z) = (−0.52, 0.75, 0.40), where e₃₁,f is 0.48 C/m² in size and the film's relative permittivity is 23.1.", "The strain coefficients d are too unsure to count one by one, since together they would change by more than a quarter with C₁₁, C₂₂, … C₆₆ each 1 GPa stiffer and the vibrations stiffer by their likely error. Most of that change comes from the elastic constants. So stiffened, the largest longitudinal d would be 8.0 pC/N, a plate's largest voltage coefficient g would be 83.0 mV m/N and the largest shear coefficient would be 15.3 pC/N. The hydrostatic coefficient is too unsure to count as a result, since a small error in the forces would change it by more than a quarter.", "Those oversensitive figures came out as follows: the largest longitudinal d 26.6 pC/N, a plate's largest g 269.1 mV m/N, the largest shear coefficient 48.1 pC/N and the hydrostatic coefficient 1.6 pC/N.", "The remaining notes are on the crystal's structure and ground state.", "The crystal lies 10 meV per atom above another structure of this formula, one built by analogy with a form of TaIrTe₄, in space group Pmn2_1.", "At its size, the gap in r²SCAN+rVV10 is typically 20 to 40% too narrow, by our tests, and can be under half the real one."]}, "run_times": {"this_property": ["r²SCAN+rVV10 finite-difference Γ-point phonons with their ground state (6 atoms, 336 k-points): 3.4 min on 16 vCPUs (Intel Xeon).", "r²SCAN DFPT permittivity and Born charges with their ground state (6 atoms, 336 k-points, 2,304-point k-mesh for the density and further k-points of its own for the field's response): 4.1 min on 16 vCPUs (AMD EPYC).", "r²SCAN+rVV10 single point with Berry-phase polarisation, 9 runs (6 atoms, 1,352 k-points): 26 to 62 s each on 16 vCPUs (Intel Xeon), summing to 6.6 min.", "Together these used 3.8 vCPU-hours."]}}